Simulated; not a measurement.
{"formula": "Rb2GeBr2F4", "space_group": "I4/mmm", "property": "orbital make-up of the electronic states", "method": {"name": "r²SCAN+rVV10, with Löwdin's projections of the states", "program": "our DFT code", "known_error": "In our tests on 61 crystals, our DFT code and VASP agreed within 0.05 eV on a centre and 1 point on a share nine times in ten, but another choice of orbitals often changes a share by 10 to 60% of itself, and typically moves a centre by 0.1 eV, or by 0.3 for an early metal's d and 0.7 for a metal's p."}, "notes": ["Our DFT code projects the states on free atoms' orbitals, made orthogonal by Löwdin's method, and our own script averages over energy, so counts and shares are approximate.", "A shell's centre is the mean energy of the middle 80% of its filled states, over all its element's atoms, and its marks are the means around their 10% and 90% points. Its count includes its share of the bonds, so a formally empty shell has one too.", "What a shell has below the lowest energy that is counted, as in the 2s bands of N, O and F, is left out, so its count can be short.", "Energies are from the valence-band top, and states are counted down to −12 eV, or −17 for Rb 4p and Ge 4s. A shell may have gaps between its marks, so its centre is a mean and needn't be a level. Weight in a distant band can pull a mark far out, and the centre too.", "The shares of the highest filled and the lowest empty state are means over any states that are degenerate with them. Those within 0.3 eV can differ, since a flatter band nearby can outweigh that state.", "The rest of the states lies in shells that aren't named, such as most elements' outer s, or in no orbital, as between the atoms. At the lowest empty state it is so large that the named shells are a poor description. Most metals' empty p shells aren't projected on, so their neighbours' counts and shares take in part of that weight.", "These states are calculated without spin–orbit coupling, which would split Br 4p and Rb 4p.", "The remaining notes are on the crystal's structure and ground state.", "The gap of a halide in r²SCAN+rVV10 is typically 25 to 35% too narrow, by our tests."], "structure": {"cell": {"a": 7.005, "c": 8.838}, "sites": [["Rb", "4d", 0, 0.5, 0.25], ["Ge", "2a", 0, 0, 0], ["Br", "4e", 0, 0, 0.2809], ["F", "8i", 0.257, 0, 0]], "relaxed_in": "r²SCAN+rVV10", "starting_structure": "a calculated one, made by putting other elements into a structure from the Materials Project or the Crystallography Open Database and relaxing it with the learned potential PET-OMat"}, "values": {"filled_shells": {"Rb 4p": {"electrons_per_atom": 6.0, "centre_eV": -8.0, "lower_mark_eV": -8.1, "upper_mark_eV": -7.6}, "Ge 4s": {"electrons_per_atom": 0.7, "centre_eV": -7.58, "lower_mark_eV": -10.5, "upper_mark_eV": -5.2}, "Ge 4p": {"electrons_per_atom": 0.9, "centre_eV": -4.22, "lower_mark_eV": -5.0, "upper_mark_eV": -1.1}, "Br 4p": {"electrons_per_atom": 5.5, "centre_eV": -0.48, "lower_mark_eV": -2.1, "upper_mark_eV": -0.1}, "F 2p": {"electrons_per_atom": 5.6, "centre_eV": -3.12, "lower_mark_eV": -5.5, "upper_mark_eV": -1.7}}, "shares_within_0.3_eV_of_the_valence_band_top_percent": {"Br 4p": 93, "F 2p": 5, "the rest": 2}, "shares_within_0.3_eV_of_the_conduction_band_bottom_percent": {"Ge 4s": 35, "F 2p": 18, "Br 4p": 12, "the rest": 34}, "shares_of_the_highest_filled_state_percent": {"Br 4p": 95, "F 2p": 4, "the rest": 1}, "shares_of_the_lowest_empty_state_percent": {"Ge 4s": 33, "F 2p": 17, "Br 4p": 11, "the rest": 40}}, "ground_state": {"method": "r²SCAN+rVV10", "program": "our DFT code", "energy_above_hull_meV_per_atom": 41, "magnetic_order": "none"}, "notes_on_the_results": {"notes": ["The highest energy at which Rb 4p holds most of the states is −7.92 eV, and the next band begins 0.25 eV above that."]}, "run_times": {"this_property": ["Our DFT code, r²SCAN+rVV10 single point with density of states (9 atoms, 5×5×5 k-mesh, 11×11×11 k-mesh for the density of states): 13 s on 16 vCPUs (Intel Xeon)."]}}